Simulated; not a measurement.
{"formula": "SrAl2Sn2", "space_group": "I4/mmm", "property": "band gap", "method": {"name": "HSE06, without phonons or spin–orbit coupling", "program": "dft", "known_error": "In our tests HSE06 closed several narrow gaps, of up to 0.3 eV, and an optical one of 0.75 eV. A zero can also be false where the real crystal has a lower symmetry."}, "caution": "The crystal's structure or ground state is in some doubt; see the notes after the results.", "values": {"band_gap_eV": 0.0, "band_gap_with_spin_orbit_eV": null}, "structure": {"cell": {"a": 4.385, "c": 13.998}, "sites": [["Sr", "2a", 0, 0, 0], ["Al", "4d", 0, 0.5, 0.25], ["Sn", "4e", 0, 0, 0.3731]], "relaxed_in": "r²SCAN", "starting_structure": "a guess, made by putting other elements into a known structure and scaling its cell"}, "ground_state": {"method": "r²SCAN", "program": "dft", "energy_above_hull_meV_per_atom": 119, "band_gap_eV": 0.0, "band_gap_with_spin_orbit_eV": 0.0, "magnetic_order": "none"}, "notes_on_the_results": {"notes": ["HSE06 with spin–orbit coupling wasn't run, since so plain a metal would have no gap with it either.", "The remaining notes are on the crystal's structure and ground state.", "Another structure of this formula, one built by analogy with a form of SrAl₂Ge₂, in space group P-3m1, lies 73 meV per atom below the crystal."]}, "run_times": {"this_property": ["HSE06 single point with band energies (5 atoms, 147 k-points, bands at 8 k-points): 10 s on 16 vCPUs (AMD EPYC)."]}}